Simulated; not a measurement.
{"material": "amorphous SiO₂/largely crystalline HfO₂ with an oxide layer of 75% Al and 25% Zr", "family": "dipole layers between amorphous silica and largely crystalline hafnia", "design": {"dopant": "Al", "codopant": "Zr", "share": 25}, "added_cations_1e14_per_cm2": {"Al": 5.44, "Zr": 1.81}, "method": "Learned potentials made this structure. NEP89 quenched the two films, and PET-MAD relaxed them, and then, with every mass set to 25 u, melted the middle of the stack at 5000 K, held it at 3200 K for 4.5 ps, cooled it to 1400 K in 9 ps and then to 100 K, and relaxed it. r²SCAN at 500 eV (PAW, Γ point, dipole correction) then relaxed it for up to 12 steps, towards 0.12 eV/Å. Atoms tagged 0 stayed where the potentials put them, and those tagged 2 moved as one body. The undoped stacks' and crystalline oxides' values were calculated beforehand in the DFT code, with the same PAW files. A threshold shift is the vacuum step of a blank, which is the same stack with a layer of HfO₂, less this stack's.", "check_against_measurements": "This method missed its check: for six elements, differences between mean shifts were 0.32 V off, where 0.25 was allowed and predicting no change gives 0.44. That supports a large change's direction, and not its size. The other quantities are unchecked. Measured with Al alone, in other stacks: +40 mV for each 10¹⁴/cm² (Suarez-Segovia et al., IEEE Electron Device Letters), and +0.12 V for 0.56 nm of its oxide (Zheng et al., IEEE Transactions on Electron Devices, 2022). No measured shift was compared for Zr.", "limits": "There is no silicon channel, gate metal or fixed charge, and the layer was put at the interface by hand. The potentials have no explicit long-range electrostatics. PET-MAD's energies favour large dipoles more than r²SCAN's do, so it probably exaggerates differences between layers. The slab's free faces can set its gap. The melt's height is fixed by an assumed volume for each oxide, which the added thickness mostly repeats.", "note": "This is one small glass. Its step scatters from glass to glass by 0.6 to 1.2 V, depending on the layer, so only the mean of many is a prediction. A state's shares are as the DFT code divides it among the atoms, and another division would give other shares.", "zero_of_the_shifts": "The blank only adds HfO₂ to HfO₂, which should shift nothing, yet its vacuum step lies 0.26 ± 0.05 V from that of the stack with no layer, for an unknown cause. So the zero of these shifts is unsure by about that much, and those from the blank were mostly more negative than the measured ones.", "threshold_shift_of_all_cells_V": {"mean": 0.137, "standard_error": 0.077, "cells": 126, "mean_from_the_stack_with_no_layer": 0.397}, "r2SCAN": {"vacuum_step_hafnia_less_silica_eV": -1.74, "slab_gap_eV": 4.272, "highest_filled_state_shares": {"O": 0.96, "Si": 0.01, "Hf": 0.03, "Al": 0.0, "Zr": 0.01}, "lowest_empty_state_shares": {"O": 0.36, "Si": 0.0, "Hf": 0.3, "Al": 0.01, "Zr": 0.33}, "threshold_shift_V": -0.118, "largest_force_left_eV_per_angstrom": 0.063, "dopants": {"Al": {"effective_coordination_number": 3.91, "oxygen_bond_angstrom": 1.769, "share_of_its_oxygens_on_Si": 0.58, "share_of_its_oxygens_on_Hf": 0.42}, "Zr": {"effective_coordination_number": 5.34, "oxygen_bond_angstrom": 2.1, "share_of_its_oxygens_on_Si": 0.18, "share_of_its_oxygens_on_Hf": 0.64}}, "Si_O_Si_bridges": 41, "oxygens_on_one_Si": 14, "O_O_bonds": 0}, "structure_from_the_learned_potentials": {"cell_angstrom": [10.5, 10.5, 29.0], "elements": "O O Si O Si O O O O O Si Si O O O O O O O Si O O Si O O O O O Si O O O O Si O Si O Si O O Si O O O Si O O O Si O Si Si Si Si Si O O O O O O O O O Si Si Si Si O Si O Si Hf O O O Hf Hf O O O O O O Hf Hf O O O O O O O O O O O O O O O Hf Hf O O Hf Hf O O Hf Hf O O O Hf O O Hf Hf Hf O Hf O O O O O Hf O O Hf Hf O Hf O O O O Hf Hf O O Hf Hf O Al O O Al O Zr Al O Al O O O O O O Al Zr Al O O", "tags": "000100110111100000111011001101010000010101100100101111111100111110000000112212212121222121111221222222112111122221221122112121122211211112121112111111111111111111111", "positions_angstrom": [[3.497, 2.172, 6.444], [4.709, 10.22, 8.771], [0.591, 2.062, 8.806], [7.265, 2.386, 9.665], [2.102, 1.363, 6.454], [1.678, 7.81, 5.346], [0.806, 2.268, 10.383], [5.683, 6.23, 10.787], [9.574, 1.588, 8.462], [8.699, 0.598, 10.752], [6.361, 4.945, 10.192], [8.99, 5.54, 11.643], [5.398, 3.746, 10.737], [1.025, 2.388, 5.788], [9.637, 4.157, 6.537], [4.038, 8.484, 5.998], [7.383, 0.137, 8.413], [5.687, 0.768, 6.604], [4.842, 8.56, 10.96], [2.85, 1.39, 16.056], [9.893, 6.37, 10.605], [10.448, 8.305, 9.079], [5.701, 2.325, 10.074], [7.821, 4.767, 10.881], [1.365, 6.654, 7.726], [8.922, 6.267, 8.157], [7.785, 7.823, 10.075], [2.521, 8.316, 9.898], [2.509, 8.99, 6.104], [9.064, 8.956, 12.135], [2.26, 10.498, 5.578], [5.371, 1.151, 11.137], [4.19, 7.248, 8.374], [8.236, 1.189, 9.281], [9.948, 6.637, 5.811], [6.011, 10.142, 7.745], [7.526, 5.428, 6.117], [4.096, 8.623, 9.473], [5.747, 3.474, 6.518], [2.462, 10.457, 15.437], [4.978, 2.168, 7.058], [8.256, 6.644, 12.696], [1.342, 5.058, 14.093], [4.911, 2.234, 8.701], [9.001, 5.64, 6.665], [8.216, 8.69, 14.606], [5.216, 6.1, 6.478], [1.629, 1.094, 8.002], [1.267, 1.688, 11.819], [0.963, 3.523, 8.165], [8.136, 10.446, 14.719], [9.184, 7.269, 9.438], [0.235, 3.987, 13.663], [4.275, 1.066, 12.31], [9.088, 7.926, 13.379], [2.859, 1.469, 11.72], [0.033, 7.512, 13.795], [2.982, 7.483, 18.012], [6.573, 4.87, 8.571], [2.074, 9.091, 7.656], [9.121, 0.553, 13.569], [4.712, 1.876, 13.632], [0.549, 0.244, 11.928], [4.238, 10.098, 13.065], [9.453, 0.02, 12.061], [6.244, 4.941, 6.964], [4.938, 7.596, 7.006], [1.471, 7.997, 8.652], [6.199, 8.6, 7.278], [1.042, 6.544, 6.127], [1.518, 5.007, 5.844], [0.704, 3.779, 6.563], [9.912, 9.071, 19.474], [4.659, 10.332, 20.015], [6.403, 6.502, 21.839], [9.903, 3.978, 21.649], [4.681, 6.23, 18.219], [8.153, 5.386, 22.131], [8.149, 9.265, 23.585], [10.088, 0.29, 18.293], [6.403, 3.977, 21.647], [6.438, 5.043, 18.057], [2.902, 6.501, 21.841], [8.38, 0.452, 16.206], [4.652, 5.387, 22.131], [1.151, 0.139, 22.117], [8.156, 6.826, 23.651], [8.158, 5.16, 19.924], [9.902, 1.258, 21.831], [9.89, 5.235, 17.909], [9.851, 7.749, 17.898], [8.153, 10.343, 19.926], [4.799, 7.727, 19.674], [4.65, 9.266, 23.589], [4.653, 6.826, 23.654], [0.972, 2.672, 19.44], [6.4, 9.229, 21.636], [4.651, 4.012, 23.6], [9.903, 6.504, 21.829], [4.65, 1.57, 23.646], [9.903, 9.232, 21.634], [6.403, 7.976, 23.222], [6.316, 7.453, 15.475], [1.547, 7.15, 16.091], [2.902, 9.227, 21.635], [8.194, 6.473, 18.207], [6.36, 3.645, 19.528], [4.624, 5.046, 19.978], [6.349, 2.276, 18.003], [1.151, 5.386, 22.13], [9.903, 7.974, 23.216], [1.153, 4.013, 23.602], [1.152, 1.57, 23.648], [2.918, 5.012, 17.98], [2.902, 7.975, 23.222], [2.902, 1.253, 21.83], [1.113, 5.182, 19.929], [4.76, 0.963, 18.287], [9.902, 2.72, 23.229], [6.402, 2.719, 23.227], [4.384, 2.56, 19.504], [9.715, 3.812, 19.422], [8.151, 4.012, 23.604], [7.818, 6.08, 16.02], [2.901, 3.977, 21.646], [8.152, 7.841, 19.727], [3.52, 9.798, 17.796], [4.651, 0.137, 22.115], [1.148, 6.825, 23.651], [6.402, 1.254, 21.833], [8.105, 1.112, 18.142], [2.761, 3.833, 19.543], [8.152, 1.57, 23.65], [3.027, 8.884, 19.556], [1.446, 10.396, 19.945], [4.606, 1.236, 16.107], [4.642, 6.644, 16.12], [1.151, 9.265, 23.588], [1.081, 6.5, 18.107], [8.152, 0.14, 22.116], [9.565, 3.749, 14.782], [1.157, 7.904, 19.622], [6.46, 8.945, 19.514], [2.902, 2.719, 23.225], [9.914, 4.502, 12.371], [4.254, 8.331, 12.796], [0.917, 2.612, 13.089], [6.413, 10.309, 18.059], [5.076, 0.15, 14.645], [2.969, 2.855, 15.39], [3.16, 8.484, 16.128], [6.533, 7.589, 11.391], [8.928, 2.948, 17.527], [1.091, 1.09, 18.706], [2.97, 7.722, 13.884], [6.249, 3.627, 15.323], [6.692, 0.308, 14.201], [2.434, 1.582, 17.629], [8.14, 2.557, 19.836], [6.526, 7.668, 17.644], [1.484, 6.76, 14.348], [8.066, 4.027, 16.009], [4.727, 2.874, 15.07], [5.047, 9.087, 15.471], [5.879, 7.71, 13.185]]}, "structure_after_r2SCAN": {"cell_angstrom": [10.5, 10.5, 29.0], "elements": "O O Si O Si O O O O O Si Si O O O O O O O Si O O Si O O O O O Si O O O O Si O Si O Si O O Si O O O Si O O O Si O Si Si Si Si Si O O O O O O O O O Si Si Si Si O Si O Si Hf O O O Hf Hf O O O O O O Hf Hf O O O O O O O O O O O O O O O Hf Hf O O Hf Hf O O Hf Hf O O O Hf O O Hf Hf Hf O Hf O O O O O Hf O O Hf Hf O Hf O O O O Hf Hf O O Hf Hf O Al O O Al O Zr Al O Al O O O O O O Al Zr Al O O", "tags": "000100110111100000111011001101010000010101100100101111111100111110000000112212212121222121111221222222112111122221221122112121122211211112121112111111111111111111111", "positions_angstrom": [[3.497, 2.172, 6.444], [4.709, 10.22, 8.771], [0.591, 2.062, 8.806], [7.334, 2.446, 9.618], [2.102, 1.363, 6.454], [1.678, 7.81, 5.346], [0.896, 2.302, 10.355], [5.643, 6.242, 10.689], [9.574, 1.588, 8.462], [8.757, 0.544, 10.697], [6.372, 4.947, 10.19], [9.115, 5.457, 11.626], [5.448, 3.723, 10.749], [1.025, 2.388, 5.788], [9.637, 4.157, 6.537], [4.038, 8.484, 5.998], [7.383, 0.137, 8.413], [5.687, 0.768, 6.604], [4.901, 8.578, 10.847], [3.205, 1.336, 15.808], [9.942, 6.327, 10.557], [10.448, 8.305, 9.079], [5.774, 2.34, 10.021], [7.809, 4.847, 10.936], [1.365, 6.654, 7.726], [8.922, 6.267, 8.157], [7.833, 7.84, 10.009], [2.526, 8.324, 9.888], [2.509, 8.99, 6.104], [9.326, 8.84, 11.956], [2.26, 10.498, 5.578], [5.546, 1.068, 10.978], [4.19, 7.248, 8.374], [8.236, 1.189, 9.281], [9.948, 6.637, 5.811], [6.011, 10.142, 7.745], [7.526, 5.428, 6.117], [4.076, 8.646, 9.413], [5.747, 3.474, 6.518], [2.806, 10.394, 15.236], [4.978, 2.168, 7.058], [8.659, 6.5, 12.844], [1.471, 5.037, 13.806], [4.911, 2.234, 8.701], [9.001, 5.64, 6.665], [8.54, 8.69, 14.447], [5.216, 6.1, 6.478], [1.629, 1.094, 8.002], [1.439, 1.616, 11.703], [0.963, 3.523, 8.165], [8.507, 10.432, 14.511], [9.226, 7.247, 9.42], [0.392, 3.898, 13.461], [4.464, 1.027, 12.155], [9.445, 7.884, 13.255], [3.035, 1.406, 11.589], [0.431, 7.665, 13.675], [3.478, 7.426, 17.742], [6.573, 4.87, 8.571], [2.074, 9.091, 7.656], [9.499, 0.474, 13.362], [5.028, 1.883, 13.385], [0.77, 0.141, 11.635], [4.5, 10.087, 12.948], [9.685, -0.093, 11.853], [6.244, 4.941, 6.964], [4.938, 7.596, 7.006], [1.471, 7.997, 8.652], [6.199, 8.6, 7.278], [1.042, 6.544, 6.127], [1.518, 5.007, 5.844], [0.704, 3.779, 6.563], [10.408, 9.053, 19.152], [5.168, 10.31, 19.689], [6.926, 6.477, 21.508], [10.426, 3.954, 21.318], [5.189, 6.208, 17.909], [8.675, 5.362, 21.8], [8.671, 9.241, 23.254], [10.581, 0.286, 17.986], [6.926, 3.953, 21.316], [6.967, 4.975, 17.703], [3.425, 6.477, 21.509], [8.835, 0.472, 15.957], [5.175, 5.363, 21.8], [1.674, 0.114, 21.786], [8.678, 6.802, 23.32], [8.647, 5.149, 19.599], [10.424, 1.234, 21.5], [10.394, 5.235, 17.64], [10.345, 7.747, 17.579], [8.652, 10.32, 19.606], [5.296, 7.699, 19.383], [5.173, 9.242, 23.257], [5.175, 6.802, 23.323], [1.442, 2.668, 19.148], [6.922, 9.205, 21.304], [5.173, 3.988, 23.269], [10.425, 6.48, 21.498], [5.173, 1.546, 23.314], [10.425, 9.208, 21.302], [6.926, 7.952, 22.89], [6.738, 7.408, 15.151], [1.988, 7.048, 15.863], [3.425, 9.203, 21.303], [8.707, 6.476, 17.892], [6.849, 3.611, 19.211], [5.158, 5.02, 19.644], [6.845, 2.28, 17.62], [1.674, 5.362, 21.798], [10.425, 7.95, 22.885], [1.676, 3.988, 23.27], [1.674, 1.546, 23.316], [3.474, 4.938, 17.644], [3.425, 7.951, 22.891], [3.424, 1.229, 21.498], [1.682, 5.174, 19.61], [5.25, 0.945, 17.966], [10.425, 2.696, 22.898], [6.924, 2.695, 22.896], [4.915, 2.532, 19.194], [10.181, 3.783, 19.1], [8.674, 3.988, 23.272], [8.231, 6.055, 15.744], [3.423, 3.953, 21.315], [8.654, 7.833, 19.408], [4.004, 9.763, 17.5], [5.173, 0.113, 21.784], [1.67, 6.801, 23.32], [6.924, 1.23, 21.502], [8.597, 1.102, 17.865], [3.265, 3.79, 19.209], [8.674, 1.546, 23.318], [3.531, 8.851, 19.248], [1.94, 10.377, 19.638], [4.962, 1.244, 15.822], [5.086, 6.611, 15.825], [1.673, 9.241, 23.256], [1.564, 6.463, 17.839], [8.674, 0.116, 21.785], [9.736, 3.695, 14.59], [1.644, 7.898, 19.316], [6.946, 8.92, 19.19], [3.425, 2.695, 22.894], [10.051, 4.288, 12.128], [4.498, 8.333, 12.66], [1.111, 2.493, 13.009], [6.9, 10.304, 17.748], [5.465, 0.146, 14.422], [3.225, 2.789, 15.111], [3.576, 8.43, 15.869], [6.525, 7.633, 11.145], [9.379, 2.963, 17.282], [1.56, 1.083, 18.442], [3.279, 7.65, 13.699], [6.442, 3.718, 15.047], [7.074, 0.348, 13.999], [2.918, 1.56, 17.403], [8.608, 2.526, 19.566], [6.976, 7.632, 17.367], [1.781, 6.705, 14.136], [8.242, 3.99, 15.838], [4.967, 2.907, 14.782], [5.45, 9.058, 15.208], [6.162, 7.736, 12.943]]}, "run_times": ["melt and quench of 2 cells with the learned potential PET-MAD, 64 runs (165 atoms): 2,112 to 6,407 s each on 4 vCPUs (AMD EPYC, Intel Xeon).", "r²SCAN relaxation, 128 runs (165 atoms): 99 to 1,020 s each on 16 vCPUs (AMD EPYC, Intel Xeon).", "HSE06 single point, 3 runs (165 atoms): 383 to 416 s each on 16 vCPUs (AMD EPYC)."]}